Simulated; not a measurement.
{"property": "capture of carriers at a defect's level", "host": "monoclinic HfO₂", "formula": "HfO2", "space_group": "P2_1/c", "defect": "Ba on a site of Hf next to F on a site of O", "symbol": "Ba_Hf–F_O", "level": "(+2/+1)", "lies_on": "site 2 of O's 2 kinds (3 Hf at a mean 2.08 Å in the crystal)", "series": ["Capture at the levels of Ba_Hf–F_O in monoclinic HfO₂", "Capture at the (+2/+1) level of Ba_Hf in monoclinic HfO₂, alone and with a neighbouring defect", "Capture at the (+2/+1) level of F_O in monoclinic HfO₂, alone and with a neighbouring defect"], "method": "Every value is calculated by DFT, and not measured, in our plane-wave PAW DFT code. Each is under its method's name: the screened hybrid HSE06; DD-r²SCAN, which is r²SCAN with a share of 1/ε∞ = 0.22 of unscreened exact exchange; the middle-range hybrid HISS; or plain r²SCAN, whose gap is too narrow. The cell has 144 sites, on r²SCAN's lattice, with one mean-value k-point and smooth cutoffs centred on 510 eV (HSE06 and HISS) and 570 eV (DD-r²SCAN and r²SCAN). Each charge's start came from a search of many sites, shapes and spins in r²SCAN and HSE06, on an earlier build. HSE06 relaxed those starts. To find two states that a downhill path joins, one charge's structure is then given the other charge and relaxed. Each method relaxed both states at those spins, and followed each along the line through the minima, with closed shells kept unpolarised. Lower electronic states were searched for at both minima's structures, and not at the other points. The points take a looser SCF tolerance than the default, which moved a test's energy by under 0.2 meV. Where the carrier leaves its orbital on the defect, the difference of the two curves is extended as a straight line. Levels have Kumagai and Oba's correction (Phys. Rev. B 89, 195205), and count from that method's own band edges. The ions beyond the cell are added, as a second vibration that a point charge displaces, to the relaxation energies, Huang–Rhys factors, light, barriers and cross-sections. Cross-sections follow Alkauskas, Yan and Van de Walle (Phys. Rev. B 90, 075202), on each method's anharmonic curves. All take HSE06's electron–phonon coupling with the bands within 26 meV of the edge, uncorrected for the cell's charge, and a point charge's Sommerfeld factor at HSE06's harmonic mean mass. That analysis is by our own code. There is no spin–orbit coupling, dispersion term, vibrational entropy or narrowing of the gap by vibrations.", "lab_check": {"result": "This kind missed most of the marks that were set before it was compared with measurements. Only its levels passed. The figures are HSE06's, mostly for Si, Ge and GaN, and no gate oxide or silicon nitride was checked.", "levels": "Passed in HSE06 and DD-r²SCAN, and missed in the other two. 55 of 57 were found, and missed by 0.13 eV on average (10% of the gap), and by up to 0.67. DD-r²SCAN's missed by 0.13, HISS's by 0.18 and r²SCAN's by 0.28. Differences within a host missed by 0.14 eV, which is 90% of their mean size, though those over 0.2 eV had the right sign in 93% of pairs. The only three in oxides (Ga₂O₃ and ZnO) were all about 0.4 eV too shallow (34 to 71% of their depth). HSE06's gaps of GaN and AlN are 8% too narrow, and the other hybrids' 5 to 16% too wide. Oxides' gaps may be further off.", "relaxation_energies": "Missed. 20 were too large by 0.17 eV on average (53% of the measured mean), as an offset and not a factor, and the other hybrids' were larger still. In GaN about 0.07 eV of that comes from how the measured ones are defined. Changes within a host were good to 28%, and those over 0.1 eV had the right sign in 96% of pairs. Ten phonon energies were 37% too low, largely as they leave out the ions beyond the cell.", "light": "Missed. All 16 energies were too low, by 0.45 eV on average (17%; DD-r²SCAN's missed by 12% and HISS's by 11%) and by up to 1.3 in ZnO, though changes over 0.2 eV within a host all had the right sign. Ten widths in GaN were within 11% on average, but their order was unreliable.", "cross_sections": "Missed badly. 30 of 44 got a value. The 16 that release under three times their relaxation energy were off by a median factor of 10, and by up to 10⁵. The other 14 were off by a median factor of about 6,000, and by up to 10¹⁰ or more, nearly all too low, as were all 7 at attractive centres.", "barriers": "Missed. The cross-sections' own had a value for only 11, which missed by 0.02 eV on average, or as much as their size. Of the 16 classical barriers on the curves, 8 were under 0.1 eV, and the rest were 0.12 to 2.3 eV. So a high barrier or a small cross-section here doesn't show that the real capture is slow."}, "known_error": "A random sample, of 69 levels of 25 defects, was repeated in HSE06 in a cell about twice as large, at one k-point. In gaps over 2 eV the levels moved by 0.3% of the gap on average, the relaxation energies by 1.5% of their mean and the barriers by 5% of theirs. In narrower gaps those were 1.3%, 7% and 27%, the last mostly in a few cases. Cross-sections typically moved under twofold, but at worst by over 10⁵ (in Ge). By the later, fuller set of those repeats, about one in nine distances between the minima, and one in seven Huang–Rhys factors, moved by 10% or more. Searching 26 crossings in all coordinates changed their barriers by about 20% of their mean, and lowered 5 by over 0.1 eV. In a small cell, VASP's HSE06 repeated 172 sums of the two relaxation energies to 0.3% of their mean in the wider gaps, and to 0.5% in the narrower. In one more it ended in another electronic state, and was 55% higher. A barrier that rests on an extended curve is rough. Searching 61 defects again, with three times the random moves, found a lower state at 7 of their 183 stable charges (4%).", "definitions": "Q is the mass-weighted distance along the straight line from the higher charge's minimum (x = 0) to the lower's (x = 1). A charge's relaxation energy is its energy at the other's structure above its own minimum. Its phonon energy is from the cell's curvature along Q about that minimum, and its Huang–Rhys factor counts the phonons in its relaxation. A barrier on the curves is the least classical energy at which the two states meet, with the carrier at its band's edge. Tunnelling or a crossing off the line can make a real activation energy far lower, and a repulsive centre's field adds to it. Marcus's is (released − λ)²/4λ, for the mean relaxation energy λ, where the two are within twofold. A capture is inverted if it releases more than the final charge's relaxation energy. Light's energies are vertical ones, between the level and that band's edge. They're given where they lie in the gap and both charges keep the carrier on the defect, and don't show that it glows. A width is at half height, for a Gaussian. It takes one vibration along the line for all those in the cell, and so is narrower than they would give wherever soft and stiff ones both take part. A cross-section is for direct capture by many phonons alone, into one final structure, and is the coefficient over √(3kT/m), with the density-of-states mass. It leaves out capture through excited or hydrogen-like states, other vibrations, Auger capture and light, so a real one can be far larger. The carrier is taken to be in its band, though many oxides trap holes by themselves. A host's atom between the sites, with an empty site beside it, has sometimes just swung aside by about 1 Å, with its bonds whole. A small v is a vacancy.", "notes_with_values_in_HSE06_unless_they_name_another_method": ["In this host HSE06 traps a hole with no defect, about 0.11 eV from its band's edge. So a defect binds one only by as much as its level is deeper than that.", "Some of these results are doubtful; see the notes after them."], "band_gap_eV": {"HSE06": 5.72, "DD-r²SCAN": 6.58, "HISS": 6.58, "r²SCAN": 4.59}, "level_above_valence_band_eV": {"HSE06": 0.53, "DD-r²SCAN": 0.99, "HISS": 1.01, "r²SCAN": -0.1}, "distance_between_the_minima_u½Å": {"HSE06": 3.62, "DD-r²SCAN": 3.72, "HISS": 3.78, "r²SCAN": 3.19}, "longest_move_of_an_atom_Å": {"HSE06": 0.21, "DD-r²SCAN": 0.21, "HISS": 0.21, "r²SCAN": 0.18}, "part_of_each_relaxation_energy_from_ions_beyond_the_cell_eV": 0.28, "states": [{"charge": 2, "net_spin_μB": 1, "structure_in_HSE06": "One O lies between the sites, with 1 O at 1.45 Å, 3 Hf at 2.08 to 2.82 Å and 1 Ba at 2.71 Å. One Ba lies 0.56 Å from a 7-fold site of Hf, with 1 F at 2.40 Å and 8 O at 2.45 to 3.24 Å. One F lies on a 3-fold site of O, with 2 Hf at 2.07 to 2.21 Å, 1 Ba at 2.40 Å and 3 O at 2.42 to 2.61 Å. A 3-fold site of O is empty, 1.14 Å from the O, 1.58 Å from the Ba and 3.07 Å from the F.", "relaxation_is_a_rough_one_from_an_extended_curve_in": "HSE06, DD-r²SCAN and r²SCAN", "relaxation_energy_eV": {"HSE06": 1.08, "DD-r²SCAN": 1.23, "HISS": 1.34, "r²SCAN": 0.97}, "phonon_energy_meV": {"HSE06": 25, "DD-r²SCAN": 25, "HISS": 26, "r²SCAN": 20}, "Huang_Rhys_factor": {"HSE06": 36.0, "DD-r²SCAN": 42.0, "HISS": 45.0, "r²SCAN": 37.0}}, {"charge": 1, "net_spin_μB": 0, "structure_in_HSE06": "One O lies between the sites, with 1 O at 1.44 Å, 3 Hf at 2.08 to 2.81 Å and 1 Ba at 2.68 Å. One Ba lies 0.58 Å from a 7-fold site of Hf, with 8 O at 2.37 to 3.33 Å and 1 F at 2.38 Å. One F lies 0.32 Å from a 3-fold site of O, with 2 Hf at 2.07 to 2.21 Å, 1 Ba at 2.38 Å and 3 O at 2.41 to 2.62 Å. A 3-fold site of O is empty, 1.18 Å from the O, 1.52 Å from the Ba and 3.10 Å from the F.", "relaxation_energy_eV": {"HSE06": 1.52, "DD-r²SCAN": 1.55, "HISS": 1.6, "r²SCAN": 1.21}, "phonon_energy_meV": {"HSE06": 29, "DD-r²SCAN": 29, "HISS": 29, "r²SCAN": 28}, "Huang_Rhys_factor": {"HSE06": 47.0, "DD-r²SCAN": 48.0, "HISS": 49.0, "r²SCAN": 36.0}}], "electron_capture": {"reaction": "Ba_Hf–F_O(+2) + e⁻ → Ba_Hf–F_O(+1)", "centre": "attractive", "energy_released_eV": {"HSE06": 5.19, "DD-r²SCAN": 5.59, "HISS": 5.57, "r²SCAN": 4.68}, "barrier_rests_on_an_extended_curve_in": "HSE06", "Marcus's_barrier_eV": {"HSE06": "over 2.5", "DD-r²SCAN": "over 2.5", "HISS": "over 2.5", "r²SCAN": "over 2.5"}, "emitted_light_eV": {"HSE06": 3.67, "DD-r²SCAN": 4.03, "HISS": 3.96, "r²SCAN": 3.48}, "its_width_at_0_K_eV": {"HSE06": 0.59, "DD-r²SCAN": 0.58, "HISS": 0.58, "r²SCAN": 0.56}, "doubts_on_the_cross_section": "In HSE06 the capture releases over three times its relaxation energy, where one vibration gives far too little, and other routes usually take over. An attractive centre often captures much faster through its hydrogen-like states.", "direct_multiphonon_cross_section_at_300_K_cm²": {"HSE06": "under 1e-24", "DD-r²SCAN": "under 1e-24", "HISS": "under 1e-24", "r²SCAN": "under 1e-24"}, "in_HSE06": {"coupling_eV_per_u½Å": 0.014, "coupling_taken_at": "Ba_Hf–F_O(+2)", "Sommerfeld_factor_at_300_K": 21.0}}, "hole_capture": {"reaction": "Ba_Hf–F_O(+1) + h⁺ → Ba_Hf–F_O(+2)", "centre": "repulsive", "energy_released_eV": {"HSE06": 0.53, "DD-r²SCAN": 0.99, "HISS": 1.01, "r²SCAN": -0.1}, "barrier_rests_on_an_extended_curve_in": "HSE06, DD-r²SCAN and r²SCAN", "barrier_on_the_curves_eV": {"HSE06": 0.09, "DD-r²SCAN": 0.01, "HISS": 0.03}, "Marcus's_barrier_eV": {"HSE06": 0.11, "DD-r²SCAN": 0.03, "HISS": 0.04, "r²SCAN": 0.32}, "absorbed_light_that_frees_the_carrier_eV": {"HSE06": 2.05, "DD-r²SCAN": 2.55, "HISS": 2.61, "r²SCAN": 1.11}, "direct_multiphonon_cross_section_at_300_K_cm²": {"HSE06": 9.4e-18, "DD-r²SCAN": 1.5e-16, "HISS": 9.5e-17, "r²SCAN": 1e-21}, "its_range_among_the_hybrids_in_decades": 1.2, "in_HSE06": {"coupling_eV_per_u½Å": 0.059, "coupling_taken_at": "Ba_Hf–F_O(+2)", "Sommerfeld_factor_at_300_K": 0.0014, "coefficient_at_300_K_cm³_per_s": 6.2e-11, "cross_section_cm²": {"150 K": 4e-19, "450 K": 4.3e-17}, "its_activation_energy_near_300_K_eV": 0.11}}, "agreement_between_methods": {"the_level_lies": {"in the gap's lower half": "HSE06, DD-r²SCAN and HISS", "outside the gap": "r²SCAN"}, "the_lower_barrier_on_the_curves_is": {"the hole's": "HSE06, DD-r²SCAN, HISS and r²SCAN"}, "the_electron's_capture_is": {"inverted": "HSE06, DD-r²SCAN, HISS and r²SCAN"}, "the_hole's_capture_is": {"not inverted": "HSE06, DD-r²SCAN, HISS and r²SCAN"}, "range_of_λ_among_the_hybrids_as_percent_of_its_mean": 12}, "atoms_in_HSE06": {"orbital_that_takes_the_carrier": "By Löwdin's projections at x = 0.5 and one k-point, which can make like atoms differ, it has 53% on O11 (mostly p) and 23% on O4 (mostly p), and 13% on the half of the atoms that is furthest from the defect.", "bonds_and_near_distances_that_change_most_Å_from_+2_to_+1": ["O4–O11 2.14 → 2.37", "Hf5–O11 2.332 → 2.180", "O11–Hf8 2.146 → 1.997", "Hf6–O10 2.179 → 2.311", "Hf7–O4 2.175 → 2.085", "Ba1–O9 3.241 → 3.327", "O4–Ba1 2.451 → 2.366"], "columns": "atom | place at x = 0, in Å from the defect's middle | move to x = 1, in Å | moments at x = 0 and 1, in μB | Bader charges likewise", "nearest_atoms": ["O1 | 1.26 -1.09 0.62 | 0.02 -0.01 0.01 | 0.00 0.00 | -0.77 -0.77", "Ba1 | -1.15 -0.14 -0.18 | 0.06 0.03 0.04 | 0.02 0.00 | 1.61 1.60", "F1 | -0.32 2.05 -0.69 | -0.03 0.04 0.01 | 0.00 0.00 | -0.81 -0.81", "O2 | 2.54 -1.12 1.28 | 0.02 -0.01 0.01 | 0.00 0.00 | -0.73 -0.73", "Hf1 | 1.52 2.96 -0.43 | -0.01 0.00 -0.01 | 0.00 0.00 | 2.78 2.77", "Hf2 | 1.40 -2.65 -0.74 | 0.02 0.00 0.00 | 0.00 0.00 | 2.74 2.73", "Hf3 | 0.93 -0.06 2.44 | 0.01 -0.01 0.01 | 0.00 0.00 | 2.73 2.72", "Hf4 | -1.08 2.52 -2.72 | -0.03 -0.03 0.00 | 0.00 0.00 | 2.79 2.78", "O3 | 0.69 3.52 -2.33 | -0.01 -0.01 -0.01 | 0.00 0.00 | -1.36 -1.36", "O4 | -2.58 -1.44 -1.69 | 0.20 0.02 0.05 | 0.26 0.00 | -1.22 -1.38", "O5 | -2.73 -1.47 1.24 | 0.01 0.01 -0.02 | 0.00 0.00 | -1.39 -1.39", "O6 | -0.69 0.94 2.05 | -0.01 -0.01 0.08 | 0.01 0.00 | -1.33 -1.34", "O7 | 0.24 4.38 0.26 | 0.01 0.01 -0.01 | 0.00 0.00 | -1.35 -1.35", "O8 | 0.46 -1.54 -2.23 | 0.04 -0.02 -0.01 | 0.00 0.00 | -1.39 -1.39", "O9 | -0.49 -3.27 -0.69 | 0.05 -0.05 -0.02 | 0.00 0.00 | -1.37 -1.37", "Hf5 | -3.84 -2.42 -0.35 | 0.03 0.06 -0.12 | 0.00 0.00 | 2.77 2.77", "Hf6 | -3.28 -0.05 -3.15 | -0.05 -0.13 0.08 | 0.00 0.00 | 2.78 2.77", "Hf7 | -1.20 -2.79 -2.70 | 0.01 0.01 0.01 | 0.01 0.00 | 2.76 2.76", "O10 | -2.18 1.41 -4.33 | -0.01 -0.01 0.02 | 0.00 0.00 | -1.40 -1.40", "O11 | -4.60 -1.52 -2.36 | -0.03 -0.08 0.03 | 0.62 0.00 | -0.95 -1.35", "Hf8 | -6.29 -2.82 -2.65 | 0.06 0.06 0.01 | 0.02 0.00 | 2.76 2.77"]}, "curves_in_HSE06": {"columns": "x | Q in u½Å | the cell's energy in eV above its own minimum, of Ba_Hf–F_O(+2) | of Ba_Hf–F_O(+1). Brackets mark a point that the curve leaves out, as one charge's electrons are changing their state there or before it, and a dash one that wasn't obtained.", "points": ["-1.56 | -5.65 | 2.607 | (7.633)", "-1.16 | -4.20 | 1.409 | 5.605", "-0.78 | -2.80 | 0.611 | 3.823", "-0.39 | -1.42 | 0.153 | 2.376", "0.00 | 0.00 | 0.000 | 1.236", "0.25 | 0.90 | 0.058 | 0.701", "0.50 | 1.81 | 0.221 | 0.314", "0.75 | 2.71 | 0.460 | 0.079", "1.00 | 3.62 | (0.664) | 0.000", "1.33 | 4.82 | (0.835) | 0.145", "1.67 | 6.06 | (1.280) | 0.608", "2.02 | 7.29 | – | 1.410", "2.37 | 8.56 | – | 2.612"]}, "host_crystal": {"primitive_cell_Å": ["5.1136 0.0000 -0.0068", "0.0000 5.1816 0.0000", "-0.8647 0.0000 5.2237"], "supercell_matrix": [[-1, 2, -1], [1, 2, 1], [2, -1, -1]], "nearest_image_Å": 12.4, "means_over_directions_in_r²SCAN": {"optical_permittivity": 4.55, "static_permittivity": 17.6, "mean_longitudinal_optical_phonon_meV": 83}, "masses_of_one_band_and_valley_in_HSE06": {"electron": {"density_of_states": 1.6, "harmonic_mean": 1.3}, "hole": {"density_of_states": 3.1, "harmonic_mean": 2.7}}}, "notes_on_the_results": {"notes_with_values_in_HSE06_unless_they_name_another_method": ["In r²SCAN the level lies outside the gap, so one of the two charges would give up its carrier to a band.", "With no defect, this host traps two holes in HSE06 as an O–O bond, and this level is little deeper than that, if at all. "]}, "run_times": ["HSE06 relaxation and search for lower electronic states in our DFT code, 3 runs (144 atoms): 35 to 36 s each on one H100.", "HSE06 in our DFT code: both charges' relaxations, the points of both curves, and the searches for lower electronic states (144 atoms): 247 s on one H100.", "HSE06 relaxation of the perfect supercell, and band edges in the primitive cell, in our DFT code (144 atoms): 19 s on one H200.", "HSE06 electron–phonon couplings with the band edges in our DFT code (144 atoms): 125 s on one H100.", "DD-r²SCAN in our DFT code: both charges' relaxations, the points of both curves, and the searches for lower electronic states (144 atoms): 361 s on one H100.", "DD-r²SCAN relaxation of the perfect supercell, and band edges in the primitive cell, in our DFT code (144 atoms): 26 s on one H200.", "HISS in our DFT code: both charges' relaxations, the points of both curves, and the searches for lower electronic states (144 atoms): 345 s on one H100.", "HISS relaxation of the perfect supercell, and band edges in the primitive cell, in our DFT code (144 atoms): 49 s on one H200.", "r²SCAN in our DFT code: both charges' relaxations, the points of both curves, and the searches for lower electronic states (144 atoms): 1,454 s on 32 vCPUs (AMD EPYC 9755).", "r²SCAN relaxation of the perfect supercell, and band edges in the primitive cell, in our DFT code (144 atoms): 21 s on 32 vCPUs (AMD EPYC)."]}